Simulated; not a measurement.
{"formula": "Cs2AmCl4", "space_group": "I4/mmm", "property": "electric field gradients and quadrupole couplings", "method": {"name": "r²SCAN+rVV10", "program": "dft", "known_error": "In our tests on 74 crystals, none a known magnet or with a U, 83 quadrupole couplings lay typically 10% from the measured ones, but small ones can be far off, and in four salts with nearly degenerate d orbitals Fe's Mössbauer splittings were mostly 1.6 to 3 times too large."}, "notes": ["The gradients are for atoms at rest. Vzz is the tensor's principal value of largest size. A coupling is the size of eQVzz/h, for the isotope's tabulated quadrupole moment Q (Stone, IAEA, INDC(NDS)-0833, 2021). A site's number counts its element's sites in the structure's order.", "Spin–orbit coupling is left out, which can move the gradients at and beside Am. In our tests it moved some heavy elements' by next to nothing, and Bi's in Bi₂Se₃ by over half.", "The gradients are those of the magnetic state, whose order, uneven filling of the orbitals or slight distortion can give a site a gradient or an asymmetry that the structure's symmetry forbids. Where it makes a site's atoms differ, the largest is given. An NQR line leaves out the hyperfine field of that order, which would split it.", "The remaining notes are on the crystal's structure and ground state.", "Nearly all the compounds of Am from which the hull is built are copies of like elements' compounds, so a missing competing phase is likelier than usual.", "In our tests against measurement, r²SCAN bound trivalent americium too weakly, by about 0.8 eV for each Am atom, and tetravalent by 0.4. So it can make americium divalent where it really isn't.", "r²SCAN puts the filled 5f levels of americium too high and the empty ones too low, so the real gap may be much wider than r²SCAN's, as it was by 1.5 to 2 eV in our tests of three dioxides.", "The ground state's two gaps alone don't show whether spin–orbit coupling has inverted the bands.", "With spin–orbit coupling a gap in r²SCAN+rVV10 is usually too narrow, unless the bands are inverted, so it needn't be nearer the real one than the gap without.", "r²SCAN+rVV10 can choose the wrong magnetic order, or give one to a crystal that really has none."], "caution": "Some of these results are doubtful; see the notes after them.", "structure": {"cell": {"a": 5.547, "c": 17.234}, "sites": [["Cs", "4e", 0, 0, 0.3595], ["Am", "2a", 0, 0, 0], ["Cl", "4c", 0, 0.5, 0], ["Cl", "4e", 0, 0, 0.1643]], "relaxed_in": "r²SCAN+rVV10", "starting_structure": "a calculated one, made by putting other elements into a structure from the Materials Project or the Crystallography Open Database, with its cell estimated from like compounds, by learned potentials and a fit to DFT's volumes"}, "values": {"sites": {"Cs": {"Vzz_1e21_V_per_m2": -3.46, "asymmetry": 0.0, "isotope": "133Cs", "quadrupole_coupling_size_MHz": 0.287, "highest_NQR_line_MHz": 0.062}, "Am": {"Vzz_1e21_V_per_m2": null}, "Cl1": {"Vzz_1e21_V_per_m2": 1.63, "asymmetry": 0.84, "Vzz_axis": "at right angles to c (towards a neighbouring Am)", "isotope": "35Cl", "quadrupole_coupling_size_MHz": 3.22, "highest_NQR_line_MHz": 1.79}, "Cl2": {"Vzz_1e21_V_per_m2": 0.63, "asymmetry": 0.0, "Vzz_axis": "along c (towards a neighbouring Am)", "isotope": "35Cl", "quadrupole_coupling_size_MHz": 1.24, "highest_NQR_line_MHz": 0.62}}}, "ground_state": {"method": "r²SCAN+rVV10", "program": "dft", "energy_above_hull_meV_per_atom": 39, "magnetic_order": "ferromagnetic", "kind_of_order_is_decided_in_this_method": false}, "notes_on_the_results": {"notes": ["In 10²¹ V/m², Vzz comes out as −4.02 (asymmetry 0.00) at Am. That isn't given as a value, since the f shell may be partly filled, and this calculation can't be relied on for which of its orbitals are filled.", "By Löwdin's projections, Cl1's p orbital along the axis of Vzz holds 1.76 electrons, and the two across it 1.81 each on average; Cl2's p orbital along the axis of Vzz holds 1.80 electrons, and the two across it 1.85 each on average. These counts move charge from anions to cations, so they compare only between sites with like neighbours, and to about 0.03 electron. In our tests an imbalance of under 0.2 electron followed the gradient poorly.", "Where the asymmetry is near 1, Vzz's sign and axis say little.", "The remaining notes are on the crystal's structure and ground state.", "The magnetic order is undecided, since the lowest states are too close to rank with confidence."]}, "run_times": {"this_property": ["r²SCAN+rVV10 single point with electric field gradients (7 atoms, 200 k-points, spin-polarised): 57 s on 4 vCPUs (Intel Xeon).", "r²SCAN+rVV10 single point (7 atoms, 200 k-points, spin-polarised): 93 s on 4 vCPUs (Intel Xeon).", "Together these used 10 vCPU-minutes."]}}